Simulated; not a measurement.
{"formula": "Cu2ZnGeTe3S", "space_group": "Cm", "property": "point defect", "of": {"defect": "Te vacancy", "site": ["Te", "2a", 0.613, 0, 0.2034]}, "method": {"name": "HSE06 supercell at one k-point, with the atoms held where r²SCAN+rVV10 left them after a search in PBEsol, and corrected for its size", "program": "VASP 6.6.1, with our DFT code for the band gap and the permittivities, and pydefect 0.10.1 for the correction", "known_error": "Seven anion vacancies' levels were 0.5 eV from measured ones on average; those tests had no host whose gap r²SCAN closes."}, "notes": ["The remaining notes are on the crystal's structure and ground state.", "r²SCAN+rVV10 puts Cu's and Ag's filled d levels too high, so such a compound's gap is typically 0.6 to 1.1 eV too narrow, and can close."], "caution": "Some of these results are doubtful; see the notes after them.", "values": {"host_band_gap_eV": 0.49, "stable_charges": [0], "further_charges_may_be_stable": true, "transition_levels": []}, "structure": {"cell": {"a": 8.185, "b": 8.263, "c": 7.051, "beta": 124.96}, "sites": [["Cu", "4b", 0, 0.2235, 0], ["Zn", "2a", 0.4655, 0, 0.4591], ["Ge", "2a", 0.0059, 0, 0.4673], ["Te", "2a", 0.613, 0, 0.2034], ["Te", "4b", 0.1221, 0.2503, 0.7407], ["S", "2a", 0.112, 0, 0.2246]], "relaxed_in": "r²SCAN+rVV10", "starting_structure": "a calculated one from the Open Quantum Materials Database"}, "ground_state": {"method": "r²SCAN+rVV10", "program": "our DFT code", "energy_above_hull_meV_per_atom": 61, "magnetic_order": "none"}, "notes_on_the_results": {"notes": ["Charges from +2 to 0 were calculated, in a supercell of 48 atoms whose images lie 10.9 Å apart. There, at one mean-value k-point, away from Γ, VASP relaxed seven defect structures with PBEsol, and then, with r²SCAN+rVV10, the best at each charge that the defect held. A relaxation stops, often at its first step in the second functional, once it is predicted to gain under 4 meV more in the first or 8 meV in the second, and that gain is counted. One that runs out of steps may have up to 50 meV left. The size correction (after Kumagai and Oba) uses a static permittivity of 10.8 to 11.8 by axis, from our DFT code's perturbation theory with r²SCAN. That functional gives this crystal next to no gap, so the permittivity is a rough one, from a coarse k-mesh that avoids the points of high symmetry, and with the response to a field in HSE06. Of two sites it is on the one that is lowest at a charge of +2, by 0.05 eV in PBEsol. Its other charges were started only there, and on another site its levels may differ.", "VASP then ran HSE06 on one of the defect's structures and on the perfect cell, with the atoms held. Those are the states that were stable in r²SCAN or might become so, and the hybrid hasn't tested any other charge. The valence-band top is the perfect cell's highest level, moved by r²SCAN's step from its k-point to the true top, and the gap of 0.5 eV is HSE06's by our DFT code. Spin–orbit coupling is left out, and may narrow that gap by up to a few tenths of an eV.", "The defect is neutral at every Fermi level, with no level found in the gap. No positive state was found to be stable in the gap. No negative state was found to be stable in the gap.", "Counting from the valence-band top, the study from r²SCAN+rVV10's energies, in the same gap, has no level in the gap.", "At a charge of 0, its 2 nearest Cu (at first 2.57 Å away) move about 0.6 Å outwards, its nearest Ge (at first 2.64 Å away) moves about 0.5 Å inwards, and its nearest Zn (at first 2.68 Å away) moves about 0.6 Å outwards.", "No run was made at a negative charge, since the search stops where PBEsol shows no level of the defect's own for more electrons, so such a state isn't ruled out.", "In r²SCAN+rVV10 the crystal's bands meet or nearly do, so its step to the valence-band top is rough."]}, "run_times": {"this_property": ["Our DFT code, r²SCAN single point, 2 runs (8 atoms): 25 s (60 k-points) and 35 s (200 k-points) on 4 vCPUs (Intel Xeon).", "Our DFT code, r²SCAN single point with band energies, 4 runs (8 atoms): from 14 s (100 k-points, bands at 4 k-points) to 1.8 min (128 k-points, bands at 1,053 k-points) on 4 vCPUs (Intel Xeon), summing to 3.5 min.", "Our DFT code, HSE06 single point with band energies, 2 runs (8 atoms, 75 k-points): 76 s (bands at 5 k-points) and 1.9 min (bands at 3 k-points) on 16 vCPUs (AMD EPYC).", "Our DFT code, HSE06 single point (8 atoms, 75 k-points): 72 s on 16 vCPUs (AMD EPYC).", "Our DFT code, r²SCAN DFPT permittivity and Born charges with their ground state, stopped by an error (8 atoms, 45 k-points): 2.6 min on 16 vCPUs (AMD EPYC).", "Our DFT code, HSE06 DFPT permittivity and Born charges with their ground state (8 atoms, 45 k-points): 14 min on 16 vCPUs (AMD EPYC).", "Our DFT code, r²SCAN DFPT Γ-point phonons with their ground state (8 atoms, 45 k-points): 30 min on 4 vCPUs (AMD EPYC 9R45).", "pydefect, finite-size charge corrections, 4 runs: 2 to 3 s each on 4 vCPUs (AMD EPYC), summing to 10 s.", "Its runs, timed or not, include those on the perfect crystal, and the semilocal search for the defect's structures."]}}